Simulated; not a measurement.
{"formula": "CsCdAsSe3", "space_group": "P2_1/c", "property": "orbital make-up of the electronic states", "method": {"name": "r²SCAN+rVV10, with Löwdin's projections of the states", "program": "our DFT code", "known_error": "In our tests on 61 crystals, our DFT code and VASP agreed within 0.05 eV on a centre and 1 point on a share nine times in ten, but another choice of orbitals often changes a share by 10 to 60% of itself, and typically moves a centre by 0.1 eV, or by 0.3 for an early metal's d and 0.7 for a metal's p."}, "notes": ["Our DFT code projects the states on free atoms' orbitals, made orthogonal by Löwdin's method, and our own script averages over energy, so counts and shares are approximate.", "A shell's centre is the mean energy of the middle 80% of its filled states, over all its element's atoms, and its marks are the means around their 10% and 90% points. Its count includes its share of the bonds, so a formally empty shell has one too.", "In our tests against measurement (in arXiv:1505.05245 and arXiv:2007.11150), r²SCAN put the d states of Zn and Cd 1.6 to 3.2 eV too high.", "Energies are from the valence-band top, and states are counted down to −17 eV. A shell may have gaps between its marks, so its centre is a mean and needn't be a level. Weight in a distant band can pull a mark far out, and the centre too.", "The shares of the highest filled and the lowest empty state are means over any states that are degenerate with them. Those within 0.3 eV can differ, since a flatter band nearby can outweigh that state.", "The rest of the states lies in shells that aren't named, such as most elements' outer s, or in no orbital, as between the atoms. Most metals' empty p shells aren't projected on, so their neighbours' counts and shares take in part of that weight.", "The empty d shell of Cs isn't projected on, so the other atoms' shares take in part of that weight.", "These states are calculated without spin–orbit coupling, which would split Cs 5p and Se 4p.", "The remaining notes are on the crystal's structure and ground state.", "The gap in r²SCAN+rVV10 is typically 20 to 30% too narrow, by our tests."], "values": {"filled_shells": {"Cs 5p": {"electrons_per_atom": 6.0, "centre_eV": -7.89, "lower_mark_eV": -8.0, "upper_mark_eV": -7.6}, "Cd 4d": {"electrons_per_atom": 10.0, "centre_eV": -7.81, "lower_mark_eV": -8.1, "upper_mark_eV": -7.6}, "As 4s": {"electrons_per_atom": 1.8, "centre_eV": -10.4, "lower_mark_eV": -14.0, "upper_mark_eV": -3.6}, "As 4p": {"electrons_per_atom": 3.0, "centre_eV": null, "lower_mark_eV": null, "upper_mark_eV": -1.1}, "Se 4p": {"electrons_per_atom": 4.8, "centre_eV": -1.76, "lower_mark_eV": -4.8, "upper_mark_eV": -0.3}}, "shares_within_0.3_eV_of_the_valence_band_top_percent": {"Se 4p": 89, "As 4p": 5, "As 4s": 2, "Cd 4d": 1, "the rest": 3}, "shares_within_0.3_eV_of_the_conduction_band_bottom_percent": {"Se 4p": 43, "As 4p": 32, "As 4s": 7, "the rest": 17}, "shares_of_the_highest_filled_state_percent": {"Se 4p": 82, "As 4p": 10, "As 4s": 4, "Cd 4d": 1, "the rest": 3}, "shares_of_the_lowest_empty_state_percent": {"As 4p": 31, "Se 4p": 30, "As 4s": 3, "the rest": 35}}, "structure": {"cell": {"a": 10.377, "b": 6.886, "c": 14.674, "beta": 132.18}, "sites": [["Cs", "4e", 0.1169, 0.207, 0.1818], ["Cd", "4e", 0.4818, 0.1714, 0.1425], ["As", "4e", 0.4027, 0.6441, 0.0321], ["Se", "4e", 0.2085, 0.1148, 0.4719], ["Se", "4e", 0.2535, 0.6848, 0.3446], ["Se", "4e", 0.3387, 0.6533, 0.6341]], "relaxed_in": "r²SCAN+rVV10", "starting_structure": "a measured one from the Crystallography Open Database"}, "ground_state": {"method": "r²SCAN+rVV10", "program": "our DFT code", "energy_above_hull_meV_per_atom": 0, "magnetic_order": "none"}, "notes_on_the_results": {"notes": ["Part of As 4p lies far down, among the s bands, which pull its lower mark down to −10.9 eV, and can pull its centre too, which comes out at −3.82 eV, so neither is given as a value.", "The highest energy at which Cs 5p holds most of the states is −7.86 eV, with no empty range between that and the next filled states."]}, "run_times": {"this_property": ["Our DFT code, r²SCAN+rVV10 single point with density of states (24 atoms, 36 k-points, 240-point k-mesh for the density of states): 1.7 min on 16 vCPUs (AMD EPYC)."]}}